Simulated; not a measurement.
{"property": "formation energy and charge levels of a defect in a 2D semiconductor or insulator", "host": "monolayer WSe₂ (2H) under 2% biaxial compression", "formula": "WSe2", "defect": "Sn on a site of W", "symbol": "Sn_W", "series": ["Atoms on a site of W, in monolayer WSe₂ under 2% biaxial compression, with what is put in changing", "Sn_W in monolayer WSe₂, with the biaxial strain changing"], "method": "Plane-wave PAW DFT in our DFT code, on a free-standing monolayer that repeats only in its plane, with no symmetry and no vibrations. r²SCAN+rVV10 made 65 rough relaxations in a cell of 48 sites at one k-point, from different sites, remade bonds, random moves and net spins, and from the lowest neutral shapes among 120 relaxations in a learned potential. The search had no starts from the learned potential PET-MAD. In 3,051 other cases its starts gave a neutral form over 0.1 eV (4% of a typical gap) below the other first starts' in 1.0%, and such a form of another defect in 2.4%. That test covered only neutral states. r²SCAN+rVV10 relaxed the lowest few at each charge in the main cell of 108 sites at Γ, and HSE06, which has no dispersion here, relaxed the lowest few of those, and each charge's shape at the next. r²SCAN+rVV10 also tried HSE06's lowest. rev-vdW-DF2 relaxed only r²SCAN+rVV10's lowest, or failing that HSE06's. Each of these three functionals has its own lattice, which is strained and held. Forces were brought under 0.025 eV/Å. The charges from −2 to +2 were tried. The screened hybrid is a single point on HSE06's structure. It is r²SCAN with a share of exact exchange that follows the sheet's calculated screening, from 7% at short range to 100% at long range. Spin–orbit coupling is only in the values that name it, which are single points with any moment along the normal. Each listed charge's lowest state in the main cell was tested by our DFT code's search for lower electronic states. A charged cell is corrected to a lone defect by our own form of the dielectric-slab correction (after Komsa and others, Phys. Rev. X 4, 031044), with r²SCAN+rVV10's static polarisabilities and the far atoms' potentials.", "lab_check_and_known_error": "This kind missed its lab check for levels, sites and ionisation energies, and passed it for the type of doping. The levels were measured by tunnelling in Mo and W dichalcogenides on substrates, while these sheets are free, and are themselves uncertain by 0.1 to 0.35 eV. With spin–orbit shifts added, HSE06's one-electron levels missed 21 measured depths by 0.30 eV on average (14% of the gap, against a mark of 10%), mostly by being shallower, and ordered 87% of clearly different pairs rightly. Its charge transition levels missed 12 by 0.29 eV (15%), the screened hybrid's by 0.27 (14%), and both ordered only 55% rightly. HSE06 had the measured type of doping in 24 of 26 cases, and the site, shape or spin in 10 of 14, some of them measured on thicker crystals, and two hosts' ionisation energies missed by 3% on average. Before doubtful measurements were set aside those were 25 of 29, 10 of 15 and, for three hosts, 6%. No formation energy was checked against a measurement. In r²SCAN+rVV10, and mostly in Mo and W dichalcogenides, a cell about twice as large moved formation energies and levels by 0.02 eV on average (under 1% of the mean energy or gap), though a shallow carrier's can move by 0.2. In that functional VASP repeated 49 formation energies to 0.02 eV on average (0.7% of their mean size), and 99 levels to under 0.01 eV (0.3% of the gap). In 59 cases from across this kind, a search with three times the starts found an HSE06 state that was over 0.1 eV lower (4% of a typical gap) at 10 of 195 charges, by up to 0.85 eV, though at none in a Mo or W dichalcogenide.", "definitions": "A defect counts as named while its guests stay near their sites and no other atom leaves its own by most of a bond. Other defects of the same atoms, such as swaps, weren't searched in full. Charge transition levels are thermodynamic, between the lowest shapes and spins found at each charge, and include the weakly screened energy of charging a sheet in vacuum. Of the band gaps, only the screened hybrid's and G₀W₀'s have that energy too, so a level just beyond another method's edge (a negative depth) can be inside a free sheet's gap. The screened hybrid's depths can be a few tenths of an eV too large, as its gap is mostly wider than G₀W₀'s and lacks spin–orbit coupling. A substrate or a dielectric would narrow the gap, and make donors and acceptors shallower. A carrier spreads over the cell if its mean weight on the outer half of the atoms is over 60% of that on all. A charge that is only such a carrier isn't counted, and a method that doesn't hold a charge has no value for its levels. A defect that is positive at mid-gap acts as a donor, and one that is negative as an acceptor, while a neutral one may still be a deep trap. There two charges are given where a level lies within 0.1 eV, and a neutral defect's spread carrier counts as given up. The screening length is 2π times the in-plane polarisability. One-electron levels are Kohn–Sham eigenvalues above that method's valence band, aligned by the far atoms with no charge correction. They're among the ten bands on either side of the last filled one, less those that spread over the cell. Without spin or spin–orbit coupling each holds two electrons. HSE06's solid reservoirs have r²SCAN+rVV10's cells, which are scaled to its own minimum unless they hold layers, chains or molecules. In a limit that is rich in one of the host's elements, the monolayer sets the other's, and no further compound is considered. A method in which the monolayer is unstable against its elements has no such limits. Heights count from the bent sheet, and nearest atoms are in Å from the defect's middle, with z along the normal. Moments are Hirshfeld's. A small v is a vacancy.", "notes": ["Sn_W(+1) has another spin within 0.05 eV in HSE06, so its spin is undecided.", "Sn_W(+1) ended with other moments in r²SCAN+rVV10 with spin–orbit coupling than it started with.", "Sn_W(0) has another spin within 0.05 eV in HSE06, so its spin is undecided.", "In r²SCAN+rVV10 the level to the charge +2 lies well inside the valence band, and isn't listed."], "host_values": {"lattice_constants_Å": {"HSE06": [3.221], "r²SCAN+rVV10": [3.233], "rev-vdW-DF2": [3.238]}, "bonds_in_HSE06_Å": {"W–Se": [2.51]}, "band_gap_eV": {"HSE06": 2.15, "screened hybrid": 2.67, "r²SCAN+rVV10": 1.77, "rev-vdW-DF2": 1.55, "r²SCAN+rVV10 with spin–orbit coupling": 1.42}, "valence_band_from_the_vacuum_eV": {"HSE06": -5.4, "screened hybrid": -5.7, "r²SCAN+rVV10": -5.26, "rev-vdW-DF2": -5.24, "r²SCAN+rVV10 with spin–orbit coupling": -5.03}, "static_screening_length_in_r²SCAN+rVV10_Å": 43.5, "formation_energy_eV_per_formula_unit": {"HSE06": -1.9, "r²SCAN+rVV10": -1.58, "rev-vdW-DF2": -1.44}}, "formation_energy_when_neutral_eV": {"from α-Sn and bcc W": {"HSE06": 5.25, "r²SCAN+rVV10": 4.82, "rev-vdW-DF2": 4.82}, "on the two limits": "They are lower bounds, since a guest's own compounds with the host's elements may form first, which can raise them by several eV.", "W-rich, with Sn from α-Sn": {"HSE06": 5.25, "r²SCAN+rVV10": 4.82, "rev-vdW-DF2": 4.82}, "Se-rich, with Sn from α-Sn": {"HSE06": 3.35, "r²SCAN+rVV10": 3.23, "rev-vdW-DF2": 3.37}}, "charge_with_the_Fermi_level_at_mid_gap": {"HSE06": "0 or -1", "screened hybrid": "0 or -1", "r²SCAN+rVV10": "0 or -1", "rev-vdW-DF2": "0 or -1"}, "charges_stable_within_the_gap": {"HSE06": [1, 0, -1, -2], "screened hybrid": [1, 0, -1, -2]}, "charge_transition_levels": [{"transition": "(+1/0)", "from_the_vacuum_eV": {"HSE06": -5.12, "screened hybrid": -5.14, "r²SCAN+rVV10": -5.14, "rev-vdW-DF2": -5.2, "r²SCAN+rVV10 with spin–orbit coupling": -5.13}, "above_the_valence_band_eV": {"HSE06": 0.28, "screened hybrid": 0.55, "r²SCAN+rVV10": 0.12, "rev-vdW-DF2": 0.03, "r²SCAN+rVV10 with spin–orbit coupling": -0.1}, "below_the_conduction_band_eV": {"HSE06": 1.87, "screened hybrid": 2.11, "r²SCAN+rVV10": 1.64, "rev-vdW-DF2": 1.51, "r²SCAN+rVV10 with spin–orbit coupling": 1.52}}, {"transition": "(0/-1)", "from_the_vacuum_eV": {"HSE06": -4.28, "screened hybrid": -4.3, "r²SCAN+rVV10": -4.31, "rev-vdW-DF2": -4.4, "r²SCAN+rVV10 with spin–orbit coupling": -4.29}, "above_the_valence_band_eV": {"HSE06": 1.12, "screened hybrid": 1.4, "r²SCAN+rVV10": 0.96, "rev-vdW-DF2": 0.84, "r²SCAN+rVV10 with spin–orbit coupling": 0.74}, "below_the_conduction_band_eV": {"HSE06": 1.03, "screened hybrid": 1.26, "r²SCAN+rVV10": 0.81, "rev-vdW-DF2": 0.71, "r²SCAN+rVV10 with spin–orbit coupling": 0.68}}, {"transition": "(-1/-2)", "from_the_vacuum_eV": {"HSE06": -3.45, "screened hybrid": -3.47, "r²SCAN+rVV10": -3.49, "rev-vdW-DF2": -3.56, "r²SCAN+rVV10 with spin–orbit coupling": -3.46}, "above_the_valence_band_eV": {"HSE06": 1.96, "screened hybrid": 2.23, "r²SCAN+rVV10": 1.77, "rev-vdW-DF2": 1.67, "r²SCAN+rVV10 with spin–orbit coupling": 1.56}, "below_the_conduction_band_eV": {"HSE06": 0.19, "screened hybrid": 0.44, "r²SCAN+rVV10": -0.01, "rev-vdW-DF2": -0.13, "r²SCAN+rVV10 with spin–orbit coupling": -0.14}}], "agreement_of_the_methods": "HSE06, r²SCAN+rVV10 and rev-vdW-DF2 agree on the sign of the formation energy from the elements, and span 0.43 eV, or 8% of the largest. HSE06, screened hybrid, r²SCAN+rVV10 and rev-vdW-DF2 agree on its charge at mid-gap, though a level lies close to there. From the vacuum, the 4 functionals' (+1/0) levels span 0.08 eV, or 4% of HSE06's gap. From the vacuum, the 4 functionals' (0/-1) levels span 0.12 eV, or 6% of HSE06's gap. From the vacuum, the 4 functionals' (-1/-2) levels span 0.11 eV, or 5% of HSE06's gap.", "states": [{"charge": 1, "method": "HSE06", "net_spin_μB": 3, "structure": "One Sn lies on a site of W, with 6 Se at 2.63 Å and 6 W at 3.36 Å.", "largest_moments_μB": ["W 0.34", "W 0.34", "W 0.34", "W 0.34", "W 0.34", "W 0.34", "Sn 0.10"], "Bader_charges_e": ["Sn +1.37"], "one_electron_levels_in_the_gap_eV": {"HSE06": ["0.06: up, filled, 65% on W, 33% on Se", "1.68: up, empty, 56% on Se, 28% on W, 15% on Sn", "1.75: up, empty, 60% on W, 40% on Se", "1.97 (×2): up, empty, 51% on W, 48% on Se", "0.90 (×2): down, empty, 59% on W, 37% on Se", "0.98: down, empty, 67% on W, 29% on Se", "1.80: down, empty, 58% on Se, 28% on W, 14% on Sn"], "r²SCAN+rVV10 with spin–orbit coupling": ["0.30: empty", "0.33: empty", "0.40: empty", "1.12: empty", "1.15: empty", "1.28: empty", "1.35: empty"]}, "charge_correction_eV": 0.75, "nearest_atoms": ["Sn 0.00 0.00 0.00", "Se 1.75 -1.01 1.69", "Se 1.75 -1.01 -1.69", "Se 0.00 2.02 -1.69", "Se -1.75 -1.01 1.69", "Se 0.00 2.02 1.69", "Se -1.75 -1.01 -1.69", "W -1.66 2.92 0.00", "W 1.70 -2.90 0.00", "W 3.36 -0.02 0.00", "W 1.66 2.92 0.00", "W -3.36 -0.03 0.00", "W -1.70 -2.90 0.00"], "next_states_found": [{"higher_by_eV": {"HSE06": 0.04}, "net_spin_μB": 1, "structure": "One Sn lies on a site of W, with 6 Se at 2.63 Å and 6 W at 3.37 Å. Its moments are opposed (a broken-symmetry state), so this isn't a true gap between multiplets."}]}, {"charge": 0, "method": "HSE06", "net_spin_μB": 2, "structure": "One Sn lies 0.12 Å sideways from a site of W, with 6 Se at 2.61 (×4) and 2.69 (×2) Å and 6 W at 3.21 (×2), 3.37 (×2) and 3.47 (×2) Å.", "largest_moments_μB": ["W 0.36", "W 0.36", "W 0.34", "W 0.34", "Sn 0.06", "W 0.06", "W 0.05"], "Bader_charges_e": ["Sn +1.39"], "one_electron_levels_in_the_gap_eV": {"HSE06": ["0.07: up, filled, 65% on W, 32% on Se", "0.17: up, filled, 63% on W, 35% on Se", "0.30: up, filled, 61% on W, 36% on Se", "1.80: up, empty, 55% on Se, 32% on W, 14% on Sn", "1.84: up, empty, 56% on W, 44% on Se", "2.03: up, empty, 50% on W, 49% on Se", "0.34: down, filled, 59% on W, 37% on Se", "1.08 (×2): down, empty, 63% on W, 34% on Se", "1.88: down, empty, 56% on Se, 31% on W, 13% on Sn"], "r²SCAN+rVV10 with spin–orbit coupling": ["0.12: filled", "0.16: filled", "0.46: empty", "0.54: empty", "1.18: empty", "1.25: empty", "1.31: empty"]}, "nearest_atoms": ["Sn 0.00 0.00 0.00", "Se 0.00 2.12 1.66", "Se 0.00 2.12 -1.66", "Se 1.75 -0.88 1.72", "Se 1.75 -0.88 -1.72", "Se -1.76 -0.87 1.71", "Se -1.76 -0.87 -1.72", "W 1.63 -2.77 0.00", "W -1.64 -2.77 0.00", "W 3.36 0.08 0.00", "W -3.36 0.08 0.00", "W 1.65 3.06 0.00", "W -1.65 3.06 0.00"], "next_states_found": [{"higher_by_eV": {"HSE06": 0.02}, "net_spin_μB": 0, "structure": "One Sn lies 0.13 Å sideways from a site of W, with 6 Se at 2.61 (×4) and 2.69 (×2) Å and 6 W at 3.21 (×2), 3.37 (×2) and 3.48 (×2) Å. Its moments are opposed (a broken-symmetry state), so this isn't a true gap between multiplets."}]}, {"charge": -1, "method": "HSE06", "net_spin_μB": 1, "structure": "One Sn lies 0.08 Å sideways from a site of W, with 6 Se at 2.58 (×2) and 2.65 (×4) Å and 6 W at 3.25, 3.27, 3.32, 3.35 and 3.44 (×2) Å.", "largest_moments_μB": ["W 0.36", "W 0.36", "W 0.06"], "Bader_charges_e": ["Sn +1.43"], "one_electron_levels_in_the_gap_eV": {"HSE06": ["0.24: up, filled, 63% on W, 34% on Se", "0.45: up, filled, 60% on W, 37% on Se", "0.51: up, filled, 61% on W, 35% on Se", "1.94 (×2): up, empty, 51% on Se, 43% on W, 6% on Sn", "0.50 (×2): down, filled, 60% on W, 36% on Se", "1.21: down, empty, 62% on W, 35% on Se", "1.96: down, empty, 54% on Se, 35% on W, 11% on Sn"], "r²SCAN+rVV10 with spin–orbit coupling": ["0.04: filled", "0.23 (×2): filled", "0.35 (×2): filled", "0.62: empty", "1.40: empty"]}, "charge_correction_eV": 0.78, "nearest_atoms": ["Sn 0.00 0.00 0.00", "Se 1.66 -0.97 1.73", "Se 1.66 -0.97 -1.73", "Se -1.80 -0.97 1.68", "Se -1.81 -0.97 -1.68", "Se -0.08 2.03 -1.69", "Se -0.08 2.04 1.69", "W 3.25 0.05 0.00", "W 1.57 -2.87 0.00", "W 1.61 2.91 0.00", "W -1.72 -2.87 0.00", "W -3.44 -0.03 0.00", "W -1.71 2.98 0.00"]}, {"charge": -2, "method": "HSE06", "net_spin_μB": 0, "structure": "One Sn lies on a site of W, with 6 Se at 2.62 Å and 6 W at 3.34 (×3) and 3.35 (×3) Å.", "Bader_charges_e": ["Sn +1.47"], "one_electron_levels_in_the_gap_eV": {"HSE06": ["0.64 (×2): filled, 62% on W, 34% on Se", "0.65: filled, 59% on W, 39% on Se"], "r²SCAN+rVV10 with spin–orbit coupling": ["0.33 (×2): filled", "0.42 (×2): filled", "0.52 (×2): filled"]}, "charge_correction_eV": 3.11, "nearest_atoms": ["Sn 0.00 0.00 0.00", "Se -1.73 -1.00 1.69", "Se -1.73 -1.00 -1.69", "Se 1.72 -1.00 1.70", "Se -0.01 1.99 -1.69", "Se 1.72 -1.00 -1.70", "Se -0.01 1.99 1.70", "W 3.33 0.00 0.00", "W 1.66 2.89 0.00", "W 1.66 -2.90 0.00", "W -1.68 -2.90 0.00", "W -3.36 0.00 0.00", "W -1.69 2.90 0.00"]}], "run_times": ["r²SCAN+rVV10 single point in our DFT code (48 atoms): 22 s on 4 vCPUs (AMD EPYC).", "r²SCAN+rVV10 rough relaxations of the search, up to eight in turn, in our DFT code, 16 runs (48 atoms): 58 to 1,736 s each on 4 vCPUs (AMD EPYC 9755).", "relaxations with a learned potential, and not DFT (48 atoms): 3 s on one shared H100.", "r²SCAN+rVV10 single point in our DFT code, 6 runs (108 atoms): 71 to 148 s each on 16 vCPUs (AMD EPYC 9755, Intel Xeon, Intel Xeon 6975P-C).", "r²SCAN+rVV10 relaxation in our DFT code, 8 runs (108 atoms): 119 to 285 s each on 16 vCPUs (AMD EPYC 9755, Intel Xeon 6975P-C).", "HSE06 single point in our DFT code (108 atoms): 206 s on 16 vCPUs (Intel Xeon).", "HSE06 relaxation in our DFT code, 7 runs (108 atoms): 16 to 24 s each on one H100.", "HSE06 search for a lower electronic state in our DFT code, 4 runs (108 atoms): 38 to 55 s each on one H100.", "r²SCAN+rVV10 search for a lower electronic state in our DFT code, 5 runs (108 atoms): 457 to 1,886 s each on 16 vCPUs (AMD EPYC 9755, Intel Xeon 6975P-C).", "screened hybrid single point in our DFT code (108 atoms): 26 s on one H100.", "screened hybrid single point with a search for a lower electronic state in our DFT code, 4 runs (108 atoms): 43 to 108 s each on one H100.", "rev-vdW-DF2 single point in our DFT code (108 atoms): 39 s on 16 vCPUs (Intel Xeon).", "rev-vdW-DF2 relaxation with a search for a lower electronic state in our DFT code, 4 runs (108 atoms): 84 to 377 s each on 16 vCPUs (AMD EPYC 9755).", "r²SCAN+rVV10 spin–orbit single point in our DFT code (108 atoms): 21 s on one H100.", "r²SCAN+rVV10 spin–orbit single point with a search for a lower electronic state in our DFT code, 4 runs (108 atoms): 25 to 108 s each on one H100."]}